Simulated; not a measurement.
{"formula": "Tl2CuMnBr5", "space_group": "Cmc2_1", "property": "refractive index and optical absorption", "method": {"name": "r²SCAN+U+rVV10 by independent particles, moved to HSE06's gap, without excitons, local fields, phonons or spin–orbit coupling", "program": "dft", "known_error": "We have no test on magnets, and in our tests on 54 other crystals with direct gaps over 1.2 eV, it missed the refractive index measured below the gap by 3% on average."}, "notes": ["In a magnet one shift for all transitions is crude, and those within an ion's own shell, which colour many such crystals, are missing. If p, d or f levels of Tl form a band edge, spin–orbit coupling mixes them, which can brighten a weak or forbidden transition, though not one that parity forbids, and can shrink the spread between polarisations.", "Spin–orbit coupling, which is left out, narrows the band gap by an estimated 0.30 eV, and may move the onsets by as much.", "The onsets share the error of HSE06's gap. In our tests on 44 magnetic insulators of 3d metals, HSE06 missed the measured gap, mostly an edge of absorption, by 0.7 eV on average, and was usually too wide.", "Coordinates of k are in the reciprocal axes of the conventional cell.", "The remaining notes are on the crystal's structure and ground state.", "r²SCAN binds monovalent Cu in halides too weakly against divalent Cu and the metal, by 0.3 to 0.5 eV for each Cu atom in our tests against measurement. So it makes the real CuCl, CuBr and CuI unstable, and halides with less Cu too stable.", "In our tests on five chlorides and bromides, the gap in r²SCAN with a U was up to 1.5 eV too narrow.", "With spin–orbit coupling a gap in r²SCAN+U+rVV10 is usually too narrow, so it needn't be nearer the real one than the gap without.", "r²SCAN+U+rVV10 can choose the wrong magnetic order, or give one to a crystal that really has none."], "caution": "The crystal's structure or ground state is in some doubt; see the notes after the results.", "values": {"refractive_index_at_long_wavelengths": 2.09, "electronic_permittivity": 4.39, "refractive_index_at_589_nm": 2.17, "refractive_index_at_589_nm_by_polarisation": {"along a": 2.18, "along b": 2.17, "along c": 2.14}, "birefringence_at_long_wavelengths": 0.034, "birefringence_at_589_nm": 0.041, "abbe_number": 21, "onset_of_direct_absorption_at_1_per_μm_eV": 3.68, "onset_above_band_gap_eV": 0.78, "onset_of_direct_absorption_at_10_per_μm_eV": 4.37, "direct_absorption_at_589_nm_per_μm": 0, "efficiency_of_an_ideal_solar_cell_0.5_μm_thick_by_direct_absorption_percent": 0.6}, "structure": {"cell": {"a": 4.069, "b": 18.501, "c": 13.565}, "sites": [["Tl", "4a", 0, 0.122, 0], ["Tl", "4a", 0, 0.1253, 0.3651], ["Cu", "4a", 0, 0.4461, 0.2743], ["Mn", "4a", 0, 0.1968, 0.6735], ["Br", "4a", 0, 0.0497, 0.675], ["Br", "4a", 0, 0.3021, 0.0415], ["Br", "4a", 0, 0.3067, 0.3128], ["Br", "4a", 0, 0.3403, 0.6807], ["Br", "4a", 0, 0.5022, 0.4311]], "relaxed_in": "r²SCAN+U+rVV10 (U = 1.7 eV on Mn)", "starting_structure": "a calculated one from the Alexandria database"}, "ground_state": {"method": "r²SCAN+U+rVV10", "program": "dft", "energy_above_hull_meV_per_atom": 24, "magnetic_order": "antiferromagnetic"}, "notes_on_the_results": {"notes": ["Every transition is moved up by 1.18 eV, which makes the least direct gap 3.36 eV, as in HSE06. The band gap in HSE06 is 2.90 eV, and without phonons nothing is absorbed between the two.", "The transition across r²SCAN+U+rVV10's least direct gap, at the zone-boundary point k = (0, 1, 0), is weak: its Kane energy 2|p|²/m is 0.03 eV, as a mean over polarisations (0.09 along a, 0.00 along b and 0.00 along c). The first transition at that point whose mean Kane energy is 1 eV or more lies 1.60 eV higher.", "Direct absorption that is under 1 per μm, but can still matter in a thick piece, begins at the least direct gap of 3.36 eV.", "Some polarisation reaches 1 per μm at 3.65 eV, and at 3.81 eV all of them do, a spread of 0.16 eV. By axis, it is first reached at 3.65 eV along a, 3.81 eV along b and 3.79 eV along c.", "Up to 10 eV, the mean ε₂, smoothed by 0.1 eV, has a peak of 6.9 at 6.9 eV.", "Sunlight (AM1.5G) offers 2.4 mA/cm² above the band gap of 2.90 eV, of which a film 500 nm thick on a mirror, with no reflection at its front, absorbs 0.3 by direct transitions. With only the radiative loss of a perfect absorber with that gap, a film's efficiency would be 0.6%. With so indirect a gap a real film also absorbs with a phonon's help, as silicon does, and could be far more efficient.", "The remaining notes are on the crystal's structure and ground state.", "The crystal's relaxation moved far from the starting structure."]}, "run_times": {"this_property": ["HSE06 single point with band energies (18 atoms, 20 k-points, bands at 5 k-points, spin-polarised): 1.9 min on 16 vCPUs (Intel Xeon).", "r²SCAN+U+rVV10 single point with independent-particle optics (18 atoms, 80 k-points, 196 bands, k·p interpolation between the k-points, spin-polarised): 2.3 min on 16 vCPUs (Intel Xeon).", "r²SCAN+U+rVV10 single point with independent-particle optics (18 atoms, 80 k-points, 1 k-point for the optics, 44 empty bands, spin-polarised): 2.6 min on 16 vCPUs (Intel Xeon).", "Together these used 1.8 vCPU-hours."]}}